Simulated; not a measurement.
{"formula": "BaTeO3", "space_group": "P2_1/m", "property": "effective masses", "method": {"name": "r²SCAN without spin–orbit coupling or phonons, as the bare bands' conductivity masses, averaged over each edge's carriers at 300 K", "program": "The DFT code and BoltzTraP2 26.3.1", "known_error": "In our tests against HSE06 with spin–orbit coupling, r²SCAN's mean masses were 8% off for the electrons of 12 semiconductors and 13% off for the holes of nine, which were mostly too light."}, "notes": ["A carrier's mass is the harmonic mean over directions.", "The distance to the next band is the least at one k-point, among the states within 0.1 eV of the edge.", "Coordinates of k are in the reciprocal axes of the conventional cell.", "The remaining notes are on the crystal's structure and ground state.", "The gap in r²SCAN is typically 20 to 30% too narrow, by our tests."], "caution": "Some of these results are doubtful; see the notes after them.", "structure": {"cell": {"a": 4.636, "b": 5.939, "c": 7.103, "beta": 106.33}, "sites": [["Ba", "2e", 0.1607, 0.25, 0.3108], ["Te", "2e", 0.4292, 0.25, 0.8507], ["O", "2e", 0.8456, 0.25, 0.8875], ["O", "4f", 0.3224, 0.0124, 0.6721]], "relaxed_in": "r²SCAN", "starting_structure": "a measured one from the Crystallography Open Database"}, "values": {"electron_mass_mₑ": 2.2, "electron_masses_by_direction_mₑ": {"at 2° from a": 1.4, "along b": 1.8, "at 2° from the normal to the ab plane": 11}, "electron_density_of_states_mass_mₑ": 4.4, "effective_density_of_conduction_states_at_300_K_per_cm3": 2.3e+20, "conduction_bottom_at": "near k = (0.45, 0, −0.21)", "distance_to_the_next_conduction_band_eV": 1.0, "hole_mass_mₑ": 1.6, "hole_masses_by_direction_mₑ": {"along a": 0.64, "along b": 6.0, "normal to the ab plane": 11}, "hole_density_of_states_mass_mₑ": 5.3, "effective_density_of_valence_states_at_300_K_per_cm3": 3.1e+20, "valence_top_at": "near k = (0.5, 0.37, −0.5)", "distance_to_the_next_valence_band_eV": 0.0}, "ground_state": {"method": "r²SCAN", "program": "dft", "energy_above_hull_meV_per_atom": 0, "magnetic_order": "none"}, "notes_on_the_results": {"notes": ["HSE06 puts the conduction bottom at zone-boundary point k = (0.5, 0, 0), so the electrons' masses may differ from these.", "HSE06 puts the valence top at zone-boundary point k = (0.5, 0, 0), so the holes' masses may differ from these."]}, "run_times": {"this_property": ["r²SCAN single point with band energies, 2 runs (10 atoms, 48 k-points): 4 s (bands at 2 k-points) and 10 s (bands at 84 k-points) on 4 vCPUs (AMD EPYC).", "r²SCAN single point with band energies, 4 runs (10 atoms, 48 k-points): from 6 s (bands at 260 k-points) to 9 s (bands at 320 k-points) on 16 vCPUs (AMD EPYC), summing to 31 s.", "BoltzTraP2, band interpolation and Boltzmann transport (10 atoms, 3 bands, 591 irreducible k-points): 5 s on 4 vCPUs (Intel Xeon).", "Together these used 9.5 vCPU-minutes."]}}